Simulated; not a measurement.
{"formula": "NiPt9Sn2", "space_group": "P4/mmm", "property": "magnetocrystalline anisotropy and orbital moments", "method": {"name": "r²SCAN with spin–orbit coupling, in the projected form, by second variation, summed by tetrahedra", "program": "dft", "known_error": "On 20 ferromagnetic metals in our tests, given their measured structures and orders, it had the measured easy direction for 16 and the anisotropy constant within a factor of two for 10, but another order can reverse its sign. r²SCAN has no unique form for spins that can tilt. On 60 random magnets with small cells, in the DFT code but with smearing, older PAW data and coarser k-meshes, the spin–orbit part in its multicollinear form, which we trust less, differed from the projected form's by a median of 21%, and had the other sign for 6. In the projected form, second variation came within 10% of self-consistent runs for 56 of the 58 of those that had both."}, "notes": ["With so heavy an element, second variation can be a third off a self-consistent result.", "The anisotropy is for 0 K, and includes the dipolar energy. We haven't tested the orbital moments against measurements.", "An element's sites are numbered as they come in the structure.", "The remaining notes are on the crystal's structure and ground state.", "r²SCAN can give a metal moments that are too large, or that the real one lacks, and can choose the wrong order."], "caution": "The crystal's structure or ground state is in some doubt; see the notes after the results.", "values": {"anisotropy_constant_MJ_per_m3": 1.39, "anisotropy_energy_meV_per_magnetic_atom": 1.6, "easy_axis": "c", "hard_axis": "b", "direction_is_clear_of_the_k_point_error": true, "spin_magnetisation_T": 0.14, "orbital_moments_μB": {"spins along c": {"Ni": 0.03, "Pt1": 0.05, "Pt2": 0.009, "Pt3": 0.008, "Pt4": 0.027}, "spins along a": {"Ni": 0.051, "Pt1": 0.038, "Pt2": 0.004, "Pt3": 0.01, "Pt4": 0.025}}}, "structure": {"cell": {"a": 3.98, "c": 11.904}, "sites": [["Ni", "1a", 0, 0, 0], ["Pt", "1c", 0.5, 0.5, 0], ["Pt", "2e", 0, 0.5, 0.5], ["Pt", "2h", 0.5, 0.5, 0.3301], ["Pt", "4i", 0, 0.5, 0.1565], ["Sn", "2g", 0, 0, 0.3258]], "relaxed_in": "r²SCAN", "starting_structure": "a calculated one from the Alexandria database"}, "ground_state": {"method": "r²SCAN", "program": "dft", "energy_above_hull_meV_per_atom": 31, "magnetic_order": "ferromagnetic", "kind_of_order_is_decided_in_this_method": false}, "notes_on_the_results": {"notes": ["Spin–orbit coupling is added to the collinear state by second variation. In r²SCAN the spin moments within atomic spheres are Ni 1.39; Pt1 0.16; Pt2 0.03; Pt3 0.05; Pt4 0.16 and 0.11 μB.", "The easiest direction is c. Spins along a cost 1.64 meV per magnetic atom more, and along b, the hardest, 3.49. The barrier between the first two is K = 1.39 MJ/m³, to within about 0.07 from the k-points and how they are summed. The order has less symmetry than the crystal, and these directions are for one of its domains.", "In meV per magnetic atom, the energy along a less that along c is made of +1.59 from spin–orbit coupling in second variation with smearing, +0.06 from removing the smearing and −0.01 from the dipolar fields between the atoms (without a sample's shape). Half the change in each element's spin–orbit energy is Ni −0.38, Pt +1.43, Sn +0.07. That splits what two elements cause together equally between them, and would add up to the first part if second order were exact.", "Orbital moments are means over a site's atoms, projected on orthogonalised (Löwdin) atomic orbitals, in second variation, and positive where parallel to the atom's spin.", "The anisotropy field 2|K|/M would be 25.0 T and the hardness 9.47, but no field, magnetic hardness or energy product is given as a value where μ₀M is under 0.2 T.", "The dipolar part is summed over the spin density of the run without spin–orbit coupling. It leaves out each atom's field on itself, taking an atom to be all the points that lie nearest to it.", "In its projected form, r²SCAN sees the spin density only along the direction that is being tested, so a tilt of the spins away from that direction has no exchange field.", "By the DFT code's own check, the state without spin–orbit coupling may be unstable. No lower one was sought, and it could have another anisotropy.", "The finest k-mesh has 4,050 points. The directions' energies are summed on it by tetrahedra, which have no smearing but converge more slowly with the k-mesh. The density, the spin and orbital moments and the elements' shares have a Gaussian smearing of 0.1 eV. The PAW data and the cutoff, of 627 eV, are the defaults of the DFT code.", "The remaining notes are on the crystal's structure and ground state.", "The magnetic order is undecided, since an order that lay near or below parallel spins in rougher runs has no final run on this structure.", "A distortion to a lower symmetry strains the crystal by up to 0.6% and shifts atoms by up to 0.04 Å, which is averaged out in the structure that is given."]}, "run_times": {"this_property": ["r²SCAN single point (24 atoms, 150 k-points, spin-polarised): 1.9 min on 16 vCPUs (Intel Xeon).", "NumPy and SciPy, dipolar sum over the spin density: 15 s on 16 vCPUs (Intel Xeon).", "r²SCAN single point with force-theorem magnetic anisotropy, continued from the converged state, 2 runs (24 atoms, 150 k-points, spin-polarised): 17 min (1,200-point k-mesh for the non-self-consistent bands) and 33 min (4,050-point k-mesh for the non-self-consistent bands) on 16 vCPUs (Intel Xeon).", "Together these used 14 vCPU-hours."]}}